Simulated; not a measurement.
{"what": "The passage of one Ar atom from the gas through monolayer 1H-WSe₂ with no defect.", "series": ["Gases through monolayer 1H-WSe₂ with no defect (the gas changes)", "Ar through openings in monolayer 1H-WSe₂ (the opening changes)", "Ar through sheets with no defect (the sheet changes)"], "method": "Plane-wave PAW DFT in VASP 6.6.1, with Gaussian smearing of 0.01 eV, and a correction of the energy for the cell's dipole. Structures, and every value that names no other method, are from r²SCAN+rVV10 on Γ alone, at its own lattice constant. Structures, paths and vibrations are on quicker settings (450 eV, coarser grids and softer datasets), and the values under energies are single points at 500 eV. At each minimum and top the next lower total moment was tried too. So was the next higher, if the free guest and the empty sheet have that much, if moments were opposed, or if the gap for turning a spin was under 1.2 eV. Where a low-lying state had two or more unpaired electrons on separate atoms, one start with those opposed was tried as well. The values of HSE06+D3(BJ), rev-vdW-DF2, RPBE+D3(0) are single points at those structures, from r²SCAN+rVV10's lowest spin state and any of another total within 0.4 eV, and not their own minima or saddles. D3 is added by the library dftd3, with no three-body term. Each value under energies includes the change that r²SCAN+rVV10 gave on a shifted 2×2 k-mesh. The periodic cell is neutral, with one guest, and the sheet free-standing, with no substrate or field. Spin is collinear, with no spin–orbit coupling. Energies are static, with no zero-point or thermal terms, except where they say so.", "search": "The learned potential PET-MAD-S 1.6 proposed the structures. It relaxed the gas from 36 random places and turns within the sheet, each at a fixed height and within 2.1 Å of the cell's middle, and from ten above it. From 5 of the lowest of those in which the gas and the sheet stayed whole, it pulled the gas out to both sides, which gave 5 whole ways through. r²SCAN+rVV10 followed the lowest from end to end, by our own optimiser: each image was relaxed across the path, with a spring to its proposed place, and the saddles of any highest humps were then converged with no spring. A saddle's order was tested only in the gas's own vibrations. Minima were relaxed in r²SCAN+rVV10 with every atom free and the cell fixed. No way was tried on which the gas comes out in pieces or changes atoms with the sheet, and reactions weren't searched for, so a lower route or minimum may exist.", "lab_check": "This kind missed four of its five marks against measurements, in r²SCAN+rVV10, one of them only for want of two rates. The barriers out of bilayer silica's cage for Ar, Kr and Xe are 1% under, 11% over and 22% over those that we infer from release temperatures on Ru (Zhong et al., Adv. Funct. Mater. 29, 1806583), so their rise from Ar to Xe is 57% too steep. Ten wells on graphene are 19% deeper in all than values scaled from graphite's, and neon's twice as deep. Three wells' heights are within 4%. Of twelve measured limits on rates through perfect sheets, ten are met, and for two we have no rate. We found no measured barrier for a known vacancy, boundary or hole, so those are unchecked.", "known_errors": "The search can miss a lower path or minimum. Eight random cases were searched again, harder and from another seed: seven gave the same within 2 meV, and one a top 16% higher. In cells 1.8 times as large, three cases on graphene and h-BN had tops and wells within 7%. The other functionals are at the main one's lattice constant, so part of their spread is strain. In graphene and h-BN, RPBE gains about 0.8 eV for each Å by which the sheet's bonds lengthen in all, which can be most of a low barrier, and rev-vdW-DF2 a third of that. On the chalcogenides that turns the relaxations' noise into up to 0.01 eV, or all of helium's well. ", "definitions": "Energies count from the free, relaxed gas and the empty sheet, unless they say otherwise. The path runs from above the sheet to below it. A height is that of the gas's centre of mass over the sheet's middle plane, as that lies about the opening. A well is a minimum in which the gas is whole, and none of its atoms lies within 1.2 times their covalent radii's sum of one of the sheet's. A minimum that fails that test counts as bonded, but for a noble gas's. The energy that is simply called the well's is that of the lowest before the path's first hump, or where the faces are alike, of any deeper one after its last, whose mirror image would come first. One within the opening is any between the first and last humps, and can lie outside the sheet. The contacts are the shortest, and the tightest for the atoms' covalent radii, and needn't be whole shells. An element's widening is the mean move, away from the gas and within the sheet's plane, of its atom that is nearest to the gas and any up to 0.3 Å further.", "empty_sheet": {"cell": "W27Se54", "lattice_constant_A": 3.304, "faces_are_alike": true, "widest_straight_channel_radius_to_the_nuclei_A": 1.91, "cell_moment_muB": 0, "gap_between_the_cells_levels_at_Γ_eV": {"r²SCAN+rVV10": 1.68, "HSE06+D3(BJ)": 2.03}}, "free_gas": {"moment_muB": 0}, "outcome": "In r²SCAN+rVV10 the cell's moment at the top isn't that of the empty sheet and the free gas, so the top and any rate assume that the spin changes freely on the way.", "energies": {"top_over_the_free_gas_eV": {"r²SCAN+rVV10": 10.09, "HSE06+D3(BJ)": 9.84, "rev-vdW-DF2": 9.86, "RPBE+D3(0)": 10.4}, "well_over_the_free_gas_eV": {"r²SCAN+rVV10": -0.096, "HSE06+D3(BJ)": -0.123, "rev-vdW-DF2": -0.108, "RPBE+D3(0)": -0.127}, "well_within_the_opening_over_the_free_gas_eV": {"r²SCAN+rVV10": 10.05, "HSE06+D3(BJ)": 9.82, "rev-vdW-DF2": 9.73, "RPBE+D3(0)": 10.37}, "top_over_the_well_eV": {"r²SCAN+rVV10": 10.18, "HSE06+D3(BJ)": 9.96, "rev-vdW-DF2": 9.97, "RPBE+D3(0)": 10.53}, "top_over_the_well_within_the_opening_eV": {"r²SCAN+rVV10": 0.032, "HSE06+D3(BJ)": 0.013, "rev-vdW-DF2": 0.134, "RPBE+D3(0)": 0.024}}, "agreement": {"top_over_the_free_gas": "The 4 functionals span 0.56 eV (6% of r²SCAN+rVV10's value), and agree on the sign.", "well_over_the_free_gas": "The 4 functionals span 0.031 eV (32% of r²SCAN+rVV10's value), and agree on the sign."}, "the_gas's_vibrations_per_cm": {"about": "Harmonic, with the sheet held still, and negative where imaginary. Those under about 100 are within the noise.", "at_the_top": [198, 389], "along_the_path": 134}, "what_zero_point_energy_would_add_to_the_top_eV": 0.036, "rates": {"about": "Passages a second through one opening, from the gas at 1 bar, by harmonic transition-state theory with no tunnelling: the prefactor times exp(−top/kT). The prefactor has the ideal gas's free energy, and its vibrations and zero-point energy, free and at the top, with the sheet held still and soft or imaginary modes taken as at least 50 cm⁻¹. It counts one saddle, however many alike there are, and assumes that the opening is empty, so it's rough, by a factor of ten or more. A method whose rate would exceed that at which the gas arrives at the channel is left out.", "at_25_C": {"the_gas's_entropy_J_per_mol_K": 155, "log10_of_arrivals_per_s": 8.4, "log10_of_the_prefactor_per_s": 5.5, "log10_of_the_rate_per_s": {"r²SCAN+rVV10": -165.1, "HSE06+D3(BJ)": -160.9, "rev-vdW-DF2": -161.2, "RPBE+D3(0)": -170.3}, "spread_in_decades": 9.5}, "at_400_C": {"the_gas's_entropy_J_per_mol_K": 172, "log10_of_arrivals_per_s": 8.3, "log10_of_the_prefactor_per_s": 5.7, "log10_of_the_rate_per_s": {"r²SCAN+rVV10": -69.8, "HSE06+D3(BJ)": -68.0, "rev-vdW-DF2": -68.1, "RPBE+D3(0)": -72.2}, "spread_in_decades": 4.2}}, "well_before_the_top": {"height_A": 5.03, "closest_contacts_A": ["Ar to Se 3.85", "Ar to Se 3.88", "Ar to Se 3.88"], "bader_charge_e": -0.01, "largest_move_of_a_sheet_atom_A": 0.0, "cell_moment_muB": 0, "gap_between_the_cells_levels_at_Γ_eV": {"r²SCAN+rVV10": 1.68, "HSE06+D3(BJ)": 2.03}}, "well_within_the_opening": {"height_A": -0.04, "closest_contacts_A": ["Ar to W 2.28"], "bader_charge_e": -0.1, "widening_A": {"W": 1.64}, "largest_move_of_a_sheet_atom_A": 1.64, "sheet_bonds_opened": ["Se–W from 2.53 to 4.65 Å", "Se–W from 2.53 to 4.68 Å"], "sheet_bonds_made": ["Se–W from 4.16 to 2.64 Å", "Se–W from 4.16 to 2.64 Å"], "cell_moment_muB": 0, "largest_opposed_moments_in_the_atoms'_spheres_muB": {"r²SCAN+rVV10": [0.4, -0.4], "HSE06+D3(BJ)": [0.5, -0.5], "RPBE+D3(0)": [0.16, -0.16]}, "gap_between_the_cells_levels_at_Γ_eV": {"r²SCAN+rVV10": 0.61, "HSE06+D3(BJ)": 1.07}}, "top_of_the_path": {"height_A": -1.06, "closest_contacts_A": ["Ar to W 2.37"], "bader_charge_e": -0.08, "widening_A": {"W": 1.59}, "largest_move_of_a_sheet_atom_A": 1.62, "sheet_bonds_opened": ["Se–W from 2.53 to 4.06 Å", "Se–W from 2.53 to 4.95 Å"], "sheet_bonds_made": ["Se–W from 4.16 to 2.75 Å", "Se–W from 4.16 to 2.60 Å"], "cell_moment_muB": {"r²SCAN+rVV10": 2.0, "HSE06+D3(BJ)": 2.0, "rev-vdW-DF2": 2.0, "RPBE+D3(0)": 2.0}, "gap_between_the_cells_levels_at_Γ_eV": {"r²SCAN+rVV10": 0.56, "HSE06+D3(BJ)": 1.0}, "energy_of_deforming_the_sheet_alone_eV": 7.37}, "path": {"about": "In r²SCAN+rVV10 on the quicker settings and the coarser mesh, with the smearing's entropy. Here energies count from the first image, in which the gas is already near the sheet, at about -0.07 eV from the free gas. The images include the saddles that were climbed. The others are only roughly relaxed, on springs, and can lie a few per cent over those. Of two humps that mirror each other only one was climbed. ", "images_height_A": [4.7, 4.18, 3.96, 4.05, 3.51, 3.01, 2.51, 1.97, 1.45, 0.97, 0.47, -0.01, -0.49, -1.06, -1.48, -2.03, -2.52, -3.05, -3.55, -4.07, -3.95, -4.21, -4.73], "images_eV": [0.0, 0.47, 3.11, 4.96, 5.79, 7.1, 8.58, 9.55, 9.96, 10.1, 9.95, 9.88, 9.96, 9.89, 9.93, 9.56, 8.5, 7.01, 5.71, 4.95, 2.99, 0.45, -0.01], "images_cell_moment_muB": [0.0, 0.0, 0.0, 0.0, 0.0, 0.0, 0.0, 0.0, 0.0, 0.0, 0.0, 0.0, 0.0, 2.0, 0.0, 0.0, 0.0, 0.0, 0.0, 0.0, 0.0, 0.0, 0.0], "saddles": [{"height_A": -1.06, "eV": 9.89}]}, "structures": {"about": "Cartesian positions in Å, from r²SCAN+rVV10, of the guest and then of 24 of the sheet's atoms about its way.", "cell": [[14.869, 8.585, 0.0], [-14.869, 8.585, 0.0], [0.0, 0.0, 17.0]], "empty": ["W 4.96 -0.95 0.00", "W 3.30 1.91 0.00", "Se 4.96 0.95 1.66", "Se 4.96 0.95 -1.66", "W 0.00 1.91 0.00", "Se 1.65 0.95 1.66", "Se 1.65 0.95 -1.66", "Se 0.00 3.82 1.66", "Se 0.00 3.82 -1.66", "W 0.00 -3.82 0.00", "Se 1.65 -4.77 1.66", "Se 1.65 -4.77 -1.66", "W -1.65 -0.95 0.00", "Se 0.00 -1.91 1.66", "Se 0.00 -1.91 -1.66", "W 3.30 -3.82 0.00", "W 1.65 -0.95 0.00", "Se 3.30 -1.91 1.66", "Se 3.30 -1.91 -1.66", "Se -3.30 -1.91 1.66", "Se -3.30 -1.91 -1.66", "W -3.30 1.91 0.00", "Se -1.65 0.95 1.66", "Se -1.65 0.95 -1.66"], "well_before_the_top": ["Ar 1.61 -0.96 5.03", "W 4.96 -0.95 0.00", "W 3.30 1.91 0.00", "Se 4.96 0.95 1.66", "Se 4.96 0.95 -1.66", "W 0.00 1.91 0.00", "Se 1.65 0.96 1.66", "Se 1.65 0.95 -1.66", "Se 0.00 3.81 1.66", "Se 0.00 3.82 -1.66", "W 0.00 -3.82 0.00", "Se 1.65 -4.77 1.66", "Se 1.65 -4.77 -1.66", "W -1.65 -0.95 0.00", "Se 0.00 -1.91 1.66", "Se 0.00 -1.91 -1.66", "W 3.30 -3.82 0.00", "W 1.65 -0.95 0.00", "Se 3.30 -1.91 1.66", "Se 3.30 -1.91 -1.66", "Se -3.30 -1.91 1.66", "Se -3.30 -1.91 -1.66", "W -3.30 1.91 0.00", "Se -1.65 0.95 1.66", "Se -1.65 0.95 -1.66"], "well_within_the_opening": ["Ar 1.09 -1.28 -0.04", "W 5.36 -1.19 0.00", "W 3.31 2.38 0.00", "Se 4.88 0.91 1.59", "Se 4.89 0.92 -1.60", "W 0.00 2.07 -0.01", "Se 1.71 1.23 1.67", "Se 1.72 1.25 -1.69", "Se 0.02 3.92 1.69", "Se 0.02 3.93 -1.69", "W -0.29 -3.92 -0.01", "Se 1.59 -4.64 1.60", "Se 1.59 -4.65 -1.61", "W -1.89 -1.15 -0.01", "Se -0.59 -2.25 1.92", "Se -0.62 -2.26 -1.95", "W 3.44 -3.90 -0.01", "W 3.07 -0.14 -0.01", "Se 3.57 -1.99 1.67", "Se 3.59 -2.00 -1.69", "Se -3.53 -2.01 1.68", "Se -3.54 -2.01 -1.67", "W -3.26 1.84 0.00", "Se -1.58 0.84 1.60", "Se -1.58 0.84 -1.61"], "top_of_the_path": ["Ar 1.16 -1.24 -1.25", "W 5.36 -1.18 -0.03", "W 3.31 2.36 -0.03", "Se 4.82 0.87 1.55", "Se 4.94 0.94 -1.64", "W -0.02 2.08 -0.13", "Se 1.64 1.04 1.46", "Se 1.78 1.47 -1.85", "Se 0.02 3.84 1.66", "Se 0.00 4.01 -1.71", "W -0.27 -3.95 -0.16", "Se 1.59 -4.64 1.50", "Se 1.60 -4.72 -1.73", "W -1.91 -1.12 -0.16", "Se -0.19 -2.02 1.37", "Se -0.92 -2.43 -2.19", "W 3.44 -3.91 -0.13", "W 3.03 -0.16 -0.26", "Se 3.38 -1.96 1.46", "Se 3.82 -2.05 -1.85", "Se -3.41 -1.96 1.67", "Se -3.65 -2.04 -1.68", "W -3.28 1.86 -0.03", "Se -1.57 0.84 1.50", "Se -1.64 0.89 -1.73"]}, "run_times": ["r²SCAN+rVV10 relaxations of the perfect sheet's unit in VASP, at eight lattice constants (3 atoms): 619 s on 32 vCPUs (AMD EPYC).", "r²SCAN+rVV10 relaxation in VASP, with any trials of other spin states, 5 runs (81 to 82 atoms): 376 to 6,440 s each on 32 vCPUs (AMD EPYC, Intel Xeon).", "a search for resting places and paths, by the learned potential PET-MAD-S 1.6 (82 atoms): 1,685 s on 8 vCPUs (AMD EPYC).", "r²SCAN+rVV10 relaxation of one image across its path, in VASP, 23 runs (82 atoms): 502 to 4,856 s each on 16 vCPUs (AMD EPYC, Intel Xeon).", "r²SCAN+rVV10 search for a saddle in VASP, with the guest's vibrations and any trials of other spin states there (82 atoms): 6,513 s on 32 vCPUs (AMD EPYC).", "single points in VASP, with any trials of other spin states, by r²SCAN+rVV10, rev-vdW-DF2, RPBE+D3(0), 4 runs (81 to 82 atoms): 3,716 to 21,323 s each on 16 vCPUs (AMD EPYC, Intel Xeon).", "single points in VASP, with any trials of other spin states, by r²SCAN+rVV10, HSE06+D3(BJ), 4 runs (81 to 82 atoms): 2,302 to 18,484 s each on 32 vCPUs (AMD EPYC).", "single points in VASP, with any trials of other spin states, by r²SCAN+rVV10 (81 atoms): 7,942 s on 16 vCPUs (Intel Xeon).", "single points in VASP, with any trials of other spin states, by r²SCAN+rVV10, rev-vdW-DF2, RPBE+D3(0) (1 atoms): 286 s on 8 vCPUs (Intel Xeon).", "single points in VASP, with any trials of other spin states, by r²SCAN+rVV10, HSE06+D3(BJ) (1 atoms): 252 s on 8 vCPUs (AMD EPYC).", "single points in VASP, with any trials of other spin states, by r²SCAN+rVV10 (1 atoms): 88 s on 8 vCPUs (AMD EPYC)."]}